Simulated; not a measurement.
{"formula": "Fe3CrSn2(PO4)6", "space_group": "R3", "property": "Bader charges", "method": {"name": "r²SCAN+U (U = 2.5 eV on Fe and 1 eV on Cr), with Bader's analysis of the density", "program": "our DFT code", "known_error": "In our tests on over 100 crystals, our DFT code's and VASP's mean charges of an element differed by 0.01 e in the median, and by about 0.3 e at most, in perchlorates, where our DFT code's match a calculation with all the electrons."}, "notes": ["Sites are numbered by element in the order of the structure's list, and are given only where an element's atoms differ by 0.05 e or more.", "A Bader charge is not an oxidation state: in a salt it's usually smaller, and in an alloy it also counts how the atoms share the space.", "Our own script averages the atoms' charges, and gives any maximum of the density on a bond between two like atoms of a non-metal or metalloid to those atoms.", "The values leave out spin–orbit coupling.", "The remaining notes are on the crystal's structure and ground state.", "In our tests on oxides, the gap in r²SCAN with a U missed measured ones by 0.5 eV on average, and was about as often too wide as too narrow.", "r²SCAN+U can choose the wrong magnetic order, or give one to a crystal that really has none."], "structure": {"cell": {"a": 8.603, "c": 21.313}, "sites": [["Fe", "3a", 0, 0, 0], ["Fe", "3a", 0, 0, 0.2033], ["Fe", "3a", 0, 0, 0.5064], ["Cr", "3a", 0, 0, 0.712], ["Sn", "3a", 0, 0, 0.3549], ["Sn", "3a", 0, 0, 0.8558], ["P", "9b", 0.0382, 0.6613, 0.7669], ["P", "9b", 0.0469, 0.3737, 0.2761], ["O", "9b", -0.0103, 0.1922, 0.5482], ["O", "9b", 0.0025, 0.8067, 0.0422], ["O", "9b", 0.0002, 0.8166, 0.7699], ["O", "9b", 0.0382, 0.1847, 0.2819], ["O", "9b", 0.1325, 0.6615, 0.8278], ["O", "9b", 0.1422, 0.4742, 0.3341], ["O", "9b", 0.1485, 0.4799, 0.6056], ["O", "9b", 0.1857, 0.7025, 0.095]], "relaxed_in": "r²SCAN+U (U = 2.5 eV on Fe and 1 eV on Cr)", "starting_structure": "a calculated one from the Materials Project"}, "values": {"mean_charges_e": {"Fe": 2.05, "Cr": 2.02, "Sn": 2.11, "P": 3.9, "O": -1.49}, "charges_of_unlike_sites_e": {"Sn1": 2.61, "Sn2": 1.61, "O1": -1.48, "O2": -1.51, "O3": -1.51, "O4": -1.46, "O5": -1.48, "O6": -1.5, "O7": -1.52, "O8": -1.46}, "mean_basin_volumes_Å3": {"Fe": 7.9, "Cr": 7.4, "Sn": 16.2, "P": 2.8, "O": 15.4}}, "ground_state": {"method": "r²SCAN+U", "program": "our DFT code", "energy_above_hull_meV_per_atom": 88, "magnetic_order": "ferrimagnetic"}, "run_times": {"this_property": ["Our DFT code, r²SCAN+U single point with Bader charges (36 atoms, 128 k-points, spin-polarised): 1.8 min on 16 vCPUs (AMD EPYC)."]}}